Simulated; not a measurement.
{"formula": "RbNaS", "space_group": "P4/nmm", "property": "point defect", "of": {"defect": "Sm on Na's site"}, "method": {"name": "HSE06 supercell at one k-point, with the atoms held where r²SCAN+rVV10 left them after a search in PBEsol, and corrected for its size, with the 4f electrons of Sm held in the core, as many as Sm³⁺ has", "program": "VASP 6.6.1, with our DFT code for the band gap and the permittivities, and pydefect 0.10.1 for the correction", "known_error": "This sort of defect wasn't checked systematically, but donors' levels deeper than 0.1 eV were 0.3 eV from measured ones on average, and anion vacancies' 0.5 eV; any level at which the 4f shell of Sm gains or loses an electron is missing, and so is any charge that needs one."}, "notes": ["Charges from +2 to 0 were calculated, in a supercell of 48 atoms whose images lie 12.0 Å apart. There, at one mean-value k-point, away from Γ, VASP relaxed ten defect structures with PBEsol, and then, with r²SCAN+rVV10, the best at each charge that the defect held. A relaxation stops, often at its first step in the second functional, once it is predicted to gain under 4 meV more in the first or 8 meV in the second, and that gain is counted. One that runs out of steps may have up to 50 meV left. The size correction (after Kumagai and Oba) uses a static permittivity of 6.9 to 7.6 by axis.", "The 4f electrons of Sm are held in the core, so any band edge, level or trapping that they would bring is left out.", "Only the nearest neighbours are listed, so longer bonds may be left out.", "The remaining notes are on the crystal's structure and ground state.", "The gap in r²SCAN+rVV10 is typically 20 to 30% too narrow, by our tests."], "caution": "Some of these results are doubtful; see the notes after them.", "values": {"host_band_gap_eV": 3.46, "stable_charges": null, "transition_levels": [{"charges": "+2/+1", "above_valence_band_eV": null, "below_conduction_band_eV": null}, {"charges": "+1/0", "above_valence_band_eV": null, "below_conduction_band_eV": null}]}, "structure": {"origin_choice": 2, "cell": {"a": 4.664, "c": 7.508}, "sites": [["Rb", "2c", 0.25, 0.25, 0.3509], ["Na", "2a", 0.75, 0.25, 0], ["S", "2c", 0.25, 0.25, 0.7943]], "relaxed_in": "r²SCAN+rVV10", "starting_structure": "a measured one from the Crystallography Open Database"}, "ground_state": {"method": "r²SCAN+rVV10", "program": "our DFT code", "energy_above_hull_meV_per_atom": 0, "magnetic_order": "none"}, "notes_on_the_results": {"notes": ["VASP then ran HSE06 on two of the defect's structures and on the perfect cell, with the atoms held. Those are the states that were stable in r²SCAN or might become so, and the hybrid hasn't tested any other charge. The valence-band top is the perfect cell's highest level, moved by r²SCAN's step from its k-point to the true top, and the gap of 3.5 eV is HSE06's by our DFT code.", "As the Fermi level rises through the gap, the defect's charge seems to go from +2 to +1, then 0. (+2/+1) isn't settled: at a charge of +1, the study in r²SCAN, with self-interaction taken out, traps its electron, and the hybrid binds it less than that study does, and by under 0.6 eV if at all, on a structure from that study. (+1/0) isn't settled: at a charge of +1, the study in r²SCAN, with self-interaction taken out, traps its electron, and the hybrid binds it less than that study does, and by under 0.6 eV if at all, on a structure from that study. It isn't known whether the defect can turn negative.", "Counting from the valence-band top, the study from r²SCAN+rVV10's energies, in the same gap, has (+2/+1) at 2.45 eV; (+1/0) not settled. That study's energy at a charge of +1 isn't plain r²SCAN's, whose self-interaction tends to spread a carrier. The trapped electron's energy is taken from its orbital, as calculated in the same structure without that carrier. Not all of that study's levels are settled.", "At a charge of +2, it has 4 S at 2.65 Å and 4 Na at 3.45 Å, where Na had 4 S at 2.80 Å and 4 Na at 3.30 Å.", "With self-interaction taken out, the study in r²SCAN traps an electron 1.02 eV from the conduction-band bottom, at a charge of +1. Methods can differ by half an eV or more on such a carrier, even on one structure.", "These further numbers aren't settled. A state at a charge of +1 isn't counted, since a carrier is bound less than in r²SCAN with its self-interaction taken out. If it is counted, then by HSE06's own states, at +2 and +1, (+2/+1) lies 0.40 eV below the conduction-band bottom.", "HSE06 often makes so wide a gap too narrow, by a few tenths of an eV or, in the widest, by over 2 eV, so levels may lie further from one edge or both than is given, and one just inside the true gap may be missed.", "The remaining notes are on the crystal's structure and ground state.", "Learned potentials relaxed some other structures of this formula and put them higher, and DFT didn't calculate them, so one may still be lower."]}, "run_times": {"this_property": ["Our DFT code, r²SCAN single point, 2 runs (6 atoms): 6 s (75 k-points) and 9 s (256 k-points) on 4 vCPUs (AMD EPYC).", "Our DFT code, r²SCAN single point with band energies, 3 runs (6 atoms, 75 k-points): from 4 s (bands at 5 k-points) to 10 s (bands at 63 k-points) on 4 vCPUs (AMD EPYC), summing to 22 s.", "Our DFT code, HSE06 single point (6 atoms, 32 k-points): 8 s on 16 vCPUs (Intel Xeon).", "Our DFT code, r²SCAN single point with band energies (6 atoms, 128 k-points, bands at 4 k-points): 5 s on 4 vCPUs (Intel Xeon).", "Our DFT code, r²SCAN DFPT Γ-point phonons, permittivity and Born charges with their ground state (6 atoms, 75 k-points, further k-points of its own for the field's response): 22 s on 4 vCPUs (Intel Xeon).", "pydefect, finite-size charge corrections, 11 runs: 2 to 4 s each on 4 vCPUs, summing to 29 s.", "Its runs, timed or not, include those on the perfect crystal, and the semilocal search for the defect's structures."]}}